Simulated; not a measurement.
{"formula": "BaSr(SeO4)2", "space_group": "R-3", "property": "Seebeck coefficient against doping and temperature", "of": {"carriers": "holes"}, "method": {"name": "Boltzmann equation at a constant relaxation time, on HSE06's bands with spin–orbit coupling, as our own script fitted them to its levels and r²SCAN's", "program": "The DFT code and BoltzTraP2 26.3.1", "known_error": "In our only tests with gaps over 1 eV in r²SCAN, on three oxides and TiCoSb, whose gaps reach 2.2 eV, it fell short of all 14 measured coefficients, typically by a third."}, "notes": ["BoltzTraP2 interpolated the bands from 93 k-points that symmetry leaves distinct, and misses further points near the edges by about 3 meV.", "Each mass is that of one parabolic band with as many holes and the same conductivity or Seebeck coefficient.", "The values without an axis are for grains of all orientations side by side.", "While one sign of carrier conducts, the coefficient depends on how the relaxation time changes with energy, and not on its length. The second set of values has scattering in proportion to the density of states, which in doped crystals missed measurements by more, nearly always falling short, and sometimes had the wrong sign.", "Doping only moves the Fermi level in the static crystal's bands, which is crude at 10²¹ per cm³. Phonon drag and polarons are left out, and whether the crystal can be so doped or so heated isn't calculated.", "The remaining notes are on the crystal's structure and ground state.", "The gap in r²SCAN is typically 20 to 30% too narrow, by our tests."], "caution": "Some of these results are doubtful; see the notes after them.", "values": {"net_doping_per_cm3": [1e+18, 1e+19, 1e+20, 1e+21], "seebeck_coefficient_microvolt_per_K": {"300 K": [742, 544, 350, 179], "600 K": [840, 641, 443, 248], "900 K": [880, 682, 484, 286]}, "seebeck_coefficient_with_scattering_by_density_of_states_microvolt_per_K": {"300 K": [619, 421, 230, 74], "600 K": [752, 554, 357, 169], "900 K": [819, 621, 423, 229]}, "seebeck_coefficient_by_axis_microvolt_per_K": {"a": {"300 K": [739, 541, 348, 176], "600 K": [835, 637, 439, 244], "900 K": [876, 678, 479, 282]}, "c": {"300 K": [747, 549, 355, 183], "600 K": [846, 647, 449, 255], "900 K": [886, 688, 489, 292]}}, "conductivity_over_relaxation_time_1e18_per_ohm_m_s": {"300 K": [0.0055, 0.055, 0.54, 4.7], "600 K": [0.0031, 0.031, 0.31, 2.9], "900 K": [0.0021, 0.021, 0.21, 2.0]}, "conductivity_over_relaxation_time_by_axis_1e18_per_ohm_m_s": {"a": {"300 K": [0.005, 0.05, 0.49, 4.2], "600 K": [0.0028, 0.028, 0.27, 2.5], "900 K": [0.0019, 0.018, 0.18, 1.8]}, "c": {"300 K": [0.0064, 0.064, 0.63, 5.6], "600 K": [0.0038, 0.038, 0.38, 3.5], "900 K": [0.0027, 0.027, 0.27, 2.6]}}, "fermi_level_below_the_valence_band_top_eV": {"300 K": [-0.15, -0.09, -0.03, 0.04], "600 K": [-0.38, -0.26, -0.14, -0.02], "900 K": [-0.64, -0.46, -0.28, -0.1]}, "conductivity_mass_in_electron_masses": {"300 K": [5.1, 5.2, 5.3, 6.0], "600 K": [9.1, 9.1, 9.2, 9.8], "900 K": [13, 13, 13, 14]}, "seebeck_mass_in_electron_masses": {"300 K": [6.9, 6.9, 7.1, 8.0], "600 K": [7.3, 7.3, 7.3, 7.2], "900 K": [6.7, 6.7, 6.6, 6.5]}, "highest_power_factor_over_relaxation_time_1e10_W_per_m_K2_s": {"300 K": 15, "600 K": 18, "900 K": 17}, "doping_at_that_power_factor_per_cm3": {"300 K": 1e+21, "600 K": 1e+21, "900 K": 1e+21}, "seebeck_coefficient_at_that_power_factor_microvolt_per_K": {"300 K": 179, "600 K": 248, "900 K": 286}, "gap_of_these_bands_eV": 6.05}, "structure": {"cell": {"a": 5.334, "c": 23.062}, "sites": [["Ba", "3a", 0, 0, 0], ["Sr", "3b", 0, 0, 0.5], ["Se", "6c", 0, 0, 0.2548], ["O", "6c", 0, 0, 0.3262], ["O", "18f", 0.0219, 0.3967, 0.4346]], "relaxed_in": "r²SCAN", "starting_structure": "a calculated one from the Alexandria database"}, "ground_state": {"method": "r²SCAN", "program": "dft", "energy_above_hull_meV_per_atom": 52, "magnetic_order": "none"}, "notes_on_the_results": {"notes": ["The holes are so heavy that they may hop rather than move in bands, which the calculation assumes.", "The bands are r²SCAN's, corrected by a fit to HSE06's own levels at 36 k-points. Near the edges the fit misses a point that is left out of it by about 1 meV, on average.", "The bands have a gap of 6.05 eV, against a gap of 4.78 eV in r²SCAN with spin–orbit coupling.", "Within 0.3 eV of their top, the valence bands have maxima at Γ (one valley), at Γ (one valley, 0.03 eV lower), at a point near k = (0.55, −0.35, 1.39) (6 valleys, 0.08 eV lower), at the zone-boundary point k = (0, 0.5, 1) (3 valleys, 0.14 eV lower) and further off at other points. Here k is in the reciprocal axes of the conventional cell. Valleys with a barrier of under 15 meV between them count as one.", "The highest power factor is sought among the dopings of 10¹⁷ to 10²¹ per cm³ that give the coefficient the carriers' own sign, and leave the Fermi level within 0.5 eV of the gap. At 300, 600 and 900 K it is still rising at one of those limits."]}, "run_times": {"this_property": ["r²SCAN+SOC single point with band energies, 5 runs (12 atoms, 49 k-points): from 7 s (bands at 19 k-points) to 17 s (bands at 9 k-points) on 16 vCPUs, summing to 66 s.", "Gaussian-process model of a hybrid's correction to the bands, 3 runs: 1 to 2 s each on 4 vCPUs (AMD EPYC), summing to 4 s.", "HSE06+SOC single point with band energies, 2 runs (12 atoms, 25 k-points, light settings): 73 s (bands at 18 k-points) and 73 s (bands at 13 k-points) on 16 vCPUs (AMD EPYC).", "BoltzTraP2, band interpolation and Boltzmann transport (12 atoms, 12 bands, 93 irreducible k-points): 5 s on 4 vCPUs (AMD EPYC).", "BoltzTraP2, band interpolation and search for valleys (12 atoms, 12 bands, 93 irreducible k-points): 3 s on 4 vCPUs (AMD EPYC).", "Together these used 57 vCPU-minutes."]}}